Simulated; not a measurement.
{"reaction": "LaCp3(NCMe) → LaCp3 + MeCN", "what": "Loss of NCMe from (acetonitrile)tris(cyclopentadienyl)lanthanum as a neutral molecule, in the gas", "ligands": {"Cp": "cyclopentadienyl", "NCMe": "acetonitrile"}, "about": "Each species is calculated as one uncharged molecule in vacuum, in its lowest form found, whatever its form in a real solid, liquid or vapour. Molecules are chosen to fill series, and some have never been made.", "series": ["Loss of L from LaCp3L as a neutral molecule, in the gas"], "method": {"program": "The DFT code, in Gaussian basis sets, with all electrons and scalar relativity (X2C).", "structures": "Shapes, conformers and spins were searched with the learned potential OrbMol-v2. The lowest few of each spin were then relaxed in PBE0-D3(BJ), which also gave the harmonic vibrations. That used x2c-TZVPPall on C and H, and the energies' basis on other atoms.", "energies": "Single points on those structures, each with a search for lower electronic states, in x2c-TZVPPall (quadruple zeta from K on) with added diffuse functions, and with no counterpoise correction. Open shells are unrestricted, and so is a singlet where that lowers it. Each species has the spin that is lowest in ωB97M-V, which is the main method. ωB97M(2) is a double hybrid.", "CCSD(T)": "On restricted Hartree–Fock orbitals, in x2c-TZVPPall, plus MP2's change on going to x2c-QZVPPall with added diffuse functions. Hf to Hg instead have cc-pwCVTZ-PP and cc-pwCVQZ-PP, with core potentials. The valence is correlated, with any shells just under it, and the rest is frozen. It isn't extrapolated to a complete basis.", "thermal_terms": "An ideal gas at 1 bar, of rigid rotors with PBE0-D3(BJ)'s unscaled harmonic vibrations. The entropy of modes under about 100 cm⁻¹ is damped by Grimme's formula. Only one conformer counts, so entropies and free energies of floppy molecules are rough. All the methods share these terms, and the spin–orbit shift.", "charges_and_bond_orders": "Intrinsic charges and spin populations come from the DFT code's own form of intrinsic atomic orbitals, and bond orders are Wiberg–Mayer indices in similar orbitals.", "spin_orbit_coupling": "Its shift is that of self-consistent two-component PBE0, in a triple-zeta basis with spin–orbit core potentials on heavy atoms. A light degenerate radical has its first-order lowering instead, and a free F, Cl or Br atom has its hydride's shift plus that lowering (an atom's from the DFT code's built-in PBE atom)."}, "check_against_measurements": "This reaction counts as unchecked, as the check had too few cases like it. On 25 measured binding enthalpies of neutral ligands (mostly CO on transition metals, and amines and ethers on group 13), ωB97M-V is off by a mean of 13 kJ/mol (12%), and misses the marks that were set beforehand.", "check_of_the_search": "Of 139 random reactions that were searched again, with 2.5 times the effort and other random starts, 0 of 263 species and 2 of 32 saddles came out over 4 kJ/mol lower. The largest fall in a barrier was 41 kJ/mol (13%). The reaction enthalpies moved by a mean of 0.1 kJ/mol (0.04%). That leaves out 1 whose repeat hadn't ended.", "products_less_reactants": {"enthalpy_at_298_K_kJ_per_mol": {"ωB97M-V": 67.3, "PBE0-D3(BJ)": 63.0, "r²SCAN-D4": 65.9, "ωB97M(2)": 68.7, "CCSD(T)": 67.5}, "agreement": "The 5 values agree on its sign. They span 6 kJ/mol, or 8% of ωB97M-V's.", "its_parts_kJ_per_mol": {"ωB97M-V electronic energy": 72.5, "spin–orbit shift": -0.1, "PBE0-D3(BJ) zero-point energy": -2.7, "heating to 298 K": -2.4}, "PBE0-D3(BJ)_entropy_at_298_K_J_per_mol_K": 131, "ωB97M-V_Gibbs_energy_at_1_bar_kJ_per_mol": {"298 K": 28, "500 K": -1, "700 K": -30}, "D3(BJ)_dispersion's_part_of_PBE0's_value_kJ_per_mol": 14.4}, "the_broken_bond_in_PBE0-D3(BJ)": {"ligand": "NCMe", "distances_Å": {"La–N": 2.675}, "bond_order": 0.32, "relaxed_force_constant_N_per_m": 49, "ligand's_intrinsic_charge_e": 0.16, "ligand's_Bader_charge_e": 0.02, "electronic_energy_to_part_the_unrelaxed_fragments_kJ_per_mol": 73, "their_relaxation_afterwards_kJ_per_mol": {"the rest": -4, "the ligand": 0}}, "ceilings_on_the_rate": {"method": "A rough ceiling, as no path was searched: the equilibrium constant, times the rate at which the two products would rejoin if every collision of hard spheres 5 Å across did so, and at most kT/h. A barrier to rejoining, a change of spin or the need to line up makes the real rate lower, perhaps by powers of ten. It's the forward rate alone, in the high-pressure limit, so a small molecule at a reactor's pressure can be far slower, and a surface far faster. The rates aren't checked against measurements, and an error of 10 kJ/mol changes one 8-fold at 300 °C. The methods share their entropies, whose error can be tenfold too, and isn't in the spread.", "200 °C": {"log10_of_the_rate_per_s": {"ωB97M-V": 9.5, "PBE0-D3(BJ)": 9.9, "r²SCAN-D4": 9.6, "ωB97M(2)": 9.3, "CCSD(T)": 9.4}, "spread_across_methods_in_powers_of_ten": 0.6, "in_ωB97M-V": {"set_by": "the products' parting", "ΔH_kJ_per_mol": 64, "log10_of_the_prefactor_of_exp(−ΔH/RT)_per_s": 16.6}}, "300 °C": {"log10_of_the_rate_per_s": {"ωB97M-V": 10.8, "PBE0-D3(BJ)": 11.2, "r²SCAN-D4": 10.9, "ωB97M(2)": 10.7, "CCSD(T)": 10.8}, "spread_across_methods_in_powers_of_ten": 0.5, "in_ωB97M-V": {"set_by": "the products' parting", "ΔH_kJ_per_mol": 63, "log10_of_the_prefactor_of_exp(−ΔH/RT)_per_s": 16.5}}, "400 °C": {"log10_of_the_rate_per_s": {"ωB97M-V": 11.7, "PBE0-D3(BJ)": 12.1, "r²SCAN-D4": 11.8, "ωB97M(2)": 11.6, "CCSD(T)": 11.7}, "spread_across_methods_in_powers_of_ten": 0.4, "in_ωB97M-V": {"set_by": "the products' parting", "ΔH_kJ_per_mol": 61, "log10_of_the_prefactor_of_exp(−ΔH/RT)_per_s": 16.5}}}, "species": [{"species": "LaCp3(NCMe)", "name": "(acetonitrile)tris(cyclopentadienyl)lanthanum", "formula": "C17H18LaN", "spin": "singlet", "starts_relaxed": {"by the learned potential": 56, "by DFT, until clearly higher": 1}, "in_PBE0-D3(BJ)": {"bonds_to_the_centre": [{"ligand": "Cp", "count": 3, "binds": "by 5 of its 5 possible donor atoms", "distances_Å": {"La–C": [2.822, 2.822, 2.831, 2.849, 2.851]}, "sum_of_those_bonds'_orders": 1.01, "ligand's_intrinsic_charge_e": -0.41}, {"ligand": "NCMe", "count": 1, "distances_Å": {"La–N": 2.675}, "bond_order": 0.32, "relaxed_force_constant_N_per_m": 49, "ligand's_intrinsic_charge_e": 0.16}], "angles_degrees": {"Cp–La–Cp": [119], "Cp–La–N": [97]}, "centre's_charge_e": {"intrinsic": 1.07, "Bader": 1.9}, "dipole_moment_D": 7.42, "highest_filled_level_eV": -5.46, "orbital_gap_eV": 4.62, "zero_point_energy_kJ_per_mol": 779.4, "entropy_at_298_K_J_per_mol_K": 612, "strongest_harmonic_infrared_bands_[cm⁻¹,km/mol]": [[254, 55], [774, 466], [782, 241], [1039, 94], [2413, 46]], "atoms_Å": "La 0.000 0.000 0.000; C 0.296 2.383 1.481; C -0.214 2.832 0.247; C -1.543 2.390 0.141; C -1.863 1.675 1.317; C -0.730 1.680 2.147; H 1.288 2.575 1.867; H 0.324 3.408 -0.490; H -2.209 2.581 -0.688; H -2.815 1.217 1.543; H -0.655 1.226 3.124; C 2.671 -0.183 -0.889; C 2.270 1.121 -1.247; C 1.328 1.017 -2.285; C 1.158 -0.353 -2.580; C 1.991 -1.092 -1.724; H 3.400 -0.438 -0.133; H 2.625 2.038 -0.800; H 0.832 1.841 -2.778; H 0.513 -0.763 -3.344; H 2.089 -2.166 -1.705; C -1.132 -1.654 2.029; C 0.264 -1.785 2.170; C 0.748 -2.508 1.059; C -0.342 -2.802 0.223; C -1.506 -2.274 0.825; H -1.796 -1.158 2.720; H 0.855 -1.427 3.001; H 1.776 -2.785 0.884; H -0.300 -3.347 -0.709; H -2.512 -2.349 0.438; C -3.965 -0.575 -3.415; C -2.879 -0.408 -2.478; N -2.017 -0.277 -1.734; H -4.730 0.179 -3.233; H -4.405 -1.566 -3.298; H -3.593 -0.468 -4.435"}}, {"species": "LaCp3", "name": "tris(cyclopentadienyl)lanthanum", "formula": "C15H15La", "spin": "singlet", "starts_relaxed": {"by the learned potential": 32, "by DFT, until clearly higher": 1}, "in_PBE0-D3(BJ)": {"bonds_to_the_centre": [{"ligand": "Cp", "count": 3, "binds": "by 5 of its 5 possible donor atoms", "distances_Å": {"La–C": [2.808, 2.81, 2.814, 2.815, 2.832]}, "sum_of_those_bonds'_orders": 1.06, "ligand's_intrinsic_charge_e": -0.38}], "angles_degrees": {"Cp–La–Cp": [120]}, "centre's_charge_e": {"intrinsic": 1.15, "Bader": 1.88}, "dipole_moment_D": 0.01, "highest_filled_level_eV": -5.94, "orbital_gap_eV": 4.54, "zero_point_energy_kJ_per_mol": 657.5, "entropy_at_298_K_J_per_mol_K": 501, "strongest_harmonic_infrared_bands_[cm⁻¹,km/mol]": [[230, 32], [263, 60], [783, 587], [793, 90], [1039, 93]], "atoms_Å": "La 0.000 0.000 0.000; C -1.678 0.941 -2.046; C -0.981 -0.130 -2.630; C 0.368 0.259 -2.779; C 0.499 1.575 -2.300; C -0.761 1.994 -1.834; H -2.733 0.961 -1.811; H -1.404 -1.080 -2.923; H 1.156 -0.336 -3.221; H 1.406 2.159 -2.287; H -0.994 2.967 -1.423; C 2.585 -0.332 1.067; C 2.692 0.777 0.198; C 1.975 1.843 0.767; C 1.424 1.395 1.987; C 1.813 0.057 2.177; H 3.047 -1.299 0.923; H 3.238 0.803 -0.733; H 1.873 2.835 0.350; H 0.839 1.990 2.676; H 1.560 -0.564 3.022; C -1.232 -2.513 0.309; C -2.313 -1.632 0.126; C -2.390 -0.798 1.256; C -1.367 -1.179 2.152; C -0.651 -2.237 1.567; H -0.924 -3.291 -0.376; H -2.965 -1.597 -0.734; H -3.130 -0.027 1.427; H -1.177 -0.741 3.121; H 0.187 -2.757 2.007"}}, {"species": "MeCN", "name": "acetonitrile", "formula": "C2H3N", "smiles": "CC#N", "spin": "singlet"}], "run_times": ["search over shapes, conformers and spins, with the learned potential OrbMol-v2, 3 runs (6 to 37 atoms): 12 to 444 s each on 4 vCPUs (AMD EPYC).", "PBE0-D3(BJ) relaxations and vibrations, in the DFT code, 2 runs (31 to 37 atoms): 278 to 756 s each on 16 vCPUs (AMD EPYC).", "single points in four functionals, with PBE0's charges and bond orders, in the DFT code, 2 runs (31 to 37 atoms): 197 to 632 s each on 16 vCPUs (AMD EPYC).", "PBE0-D3(BJ) relaxations and vibrations, in the DFT code (6 atoms): 22 s on 4 vCPUs (AMD EPYC).", "single points in four functionals, with PBE0's charges and bond orders, in the DFT code (6 atoms): 14 s on 4 vCPUs (AMD EPYC).", "PBE0 single points without and with spin–orbit coupling, in the DFT code, 2 runs (31 to 37 atoms): 15 to 53 s each on 16 vCPUs (AMD EPYC).", "CCSD(T) in a triple-zeta basis, and MP2 in a quadruple-zeta one, in the DFT code, 2 runs (31 to 37 atoms): 145 to 226 s each on one H200.", "PBE0 single points without and with spin–orbit coupling, in the DFT code (6 atoms): 4 s on 4 vCPUs (AMD EPYC).", "CCSD(T) in a triple-zeta basis, and MP2 in a quadruple-zeta one, in the DFT code (6 atoms): 6 s on 4 vCPUs (AMD EPYC).", "PBE0-D3(BJ) single points of the two unrelaxed fragments, in the DFT code (31 atoms): 38 s on 16 vCPUs (AMD EPYC)."]}